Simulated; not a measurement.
{"what": "the O 1s, Ti 2p and N 1s XPS lines at a defect", "defect": "O in place of N", "place": "in the electrode's outer plane at interface 1", "stack": "monoclinic HfO₂(010) between TiN(001) electrodes with 7.5 more O per nm²", "series": ["XPS lines: The electrode's outermost N site at interface 1, in a stack of monoclinic HfO₂(010) between TiN(001) electrodes with 7.5 more O per nm², by what takes it", "XPS lines: O in place of N, in a stack of monoclinic HfO₂(010) between TiN(001) electrodes with 7.5 more O per nm², by its depth"], "model": "The clean cell has 304 atoms and an area of 107 Å², with sides of 10.6 and 10.7 Å. It repeats the electrode and the oxide with no vacuum, so it's a shorted capacitor with two interfaces, whose outer planes of metal are 21.9 Å apart. The electrode is 5 atomic planes of rock-salt TiN(001). It's strained by +2.5% and −3.0% in the plane, to fit the oxide, which has r²SCAN's lattice. The oxide has 8 O atoms beyond its formula for each interface. From interface 1 to 2, its planes of 8 cations have 16, 16, 16, 16, 16, 16, 16 and 16 O atoms before, between and after them. The learned potential PET-MAD annealed its faces from 2200 K, with springs that kept the electrode whole and the layers from mixing. r²SCAN took the lowest of 3 such stacks, tried 14 local disturbances on it (none of the last round lowered it by over 0.06 eV), and relaxed its atoms and period. It is one model, and a real interface has many structures.", "method": "XPS binding energies by ΔSCF in VASP 6.6.1, with plane waves to 420 eV and PAW potentials, in the meta-GGA r²SCAN, the meta-GGA LAK and the GGA PBEsol, each self-consistent. A binding energy is the total energy with one core electron taken from one atom, less the ground state's, with the atoms held. The valence electrons relax about the hole. The hole is spherical and has no spin, and the other core electrons are frozen, so there are no multiplets, spin–orbit splittings, satellites or widths. The structures were relaxed beforehand in our DFT code's r²SCAN. The runs have the one k-point (¼, ¼, 0), 0.2 eV of Gaussian smearing and no spin. The electron goes to the Fermi level, so the cell stays neutral. The hole's periodic images are removed by this study's own model of a Gaussian charge between grounded plates, with the oxide's calculated optical permittivity. The metal's electrons screen the hole, partly on its own atom, whose gain is counted in the bands within about 1 eV of the Fermi level. Holes are made only in the metal and within about 5.5 Å of it, since in so small a cell a further one and its images can pull the oxide's conduction band down to the Fermi level. The defect has the lowest form that a search found near its site, from starts that were built by rule or proposed by learned potentials. It's named as it was built, and its bonds show what it became. Only a few of the added and near atoms have a hole. Most near ones were picked for a bond to an added atom or for the largest change of their potential in our DFT code, so they aren't typical. The Fermi level sets its charge. Its own images are removed by that model too, with the static permittivity and a charge that is fitted to the far atoms' levels. The PAW files are Hf_sv_GW, N, O and Ti_sv. Where mixing didn't settle, a run went on by direct minimisation, and any error from FEXCP is that first try's.", "known_errors": "Against measurements, this study's HSE06 values (r²SCAN's at metals) were off on average by 0.32 eV (28.4%) in 55 shifts of atoms at interfaces or defects (with the right sign in 50 of the 51 of 0.3 eV or more), 0.33 eV (12.1%) in 16 shifts between layers (with the right sign in 16 of the 16 of 0.3 eV or more) and 0.42 eV (42% of a typical shift of 1 eV) in 38 lines counted from another element's or from a metal's Fermi level. Our marks are 25% with nine right signs in ten for each of the first two groups, and 0.5 eV for the third. By those, the first misses. Without GeO₂'s values, whose miss led us to change Ge's PAW file, the first group was 0.29 eV (26.6%) off, and the first misses. 49 more measured values have no calculated one. A measured peak's assignment to a bonding is itself often inferred, and some were measured on another shell, as Ga's and Ge's 3d. Of the shifts in the first two groups, O's 12 were 0.50 eV (32.1%) off. As a test of the frozen core, HSE06's shifts between gas molecules were set against all-electron ΔSCF in PySCF: O 1s was, on average over 15 shifts, 0.02 eV (1%) off; Ti 2p was, in one shift, 0.29 eV (7%) too large; N 1s was, on average over 5 shifts, 0.07 eV (2%) off. The oxide's binding energies include this model's interface dipole, and are probably too high: against 18 measurements, such stacks' barriers for electrons in our DFT code's HSE06 were 0.8 eV off on average (25%) with oxidised interfaces and 1.3 eV (42%) with stoichiometric ones, mostly too low. In r²SCAN, in two stacks on Ru, a 4 × 4 mesh of k-points lowered the metal's line by 0.12 to 0.13 eV, which can be most of a metal atom's shift, and six of the oxide's by up to 0.06 eV (6% of a shift of 1 eV). In four stacks, twice the area moved eight of the oxide's lines by −0.07 to +0.12 eV. It raised most those whose hole draws part of an electron into the oxide, as happens where the barrier is low. ", "conventions": "A shift is positive where the binding energy is higher, and counts from a layer's mean line in the clean stack: O 1s from that of the monoclinic HfO₂(010) and Ti 2p and N 1s from that of the electrode. A mean line is that of the layer's regular inner atoms, with their mean initial state and the mean screening of up to three of them. In the oxide they are those 3 to 5.5 Å from the metal, which screens them more than it would a thick film, and so unevenly that this zero is uncertain by a few tenths of an eV. A shift's initial-state part is that of the core's Kohn–Sham level in the ground state, and its final-state part is the rest, which comes from how the hole is screened. Each binding energy is calculated as a difference from the same line in a gas, and put on an absolute scale by the measured O 1s at 539.9 eV in H₂O (as given in Huang, J. Chem. Theory Comput., 20, 7990, 2024), Ti 2p₃/₂ at 465.4 eV in TiCl₄ (as given in Kahk, Faraday Discuss., 236, 364, 2022) and N 1s at 405.56 eV in NH₃ (as given in Huang, J. Chem. Theory Comput., 20, 7990, 2024). A shift uses no measured value. Bader charges are our DFT code's, in r²SCAN, without the hole. Atoms keep their numbers in the clean stack. A depth counts from the plane that divides two layers, which an interface's own atoms can lie on either side of. Added atoms follow the last. A change is an atom's binding energy with the defect, less its own in the clean stack. Places in Å count from the defect's centre, with z across the layers.", "mean_lines_of_the_clean_stack": [{"line": "Ti 2p", "layer": "electrode", "inner_atoms": 12, "of_which_a_hole_counts_in_the_mean": 1, "shift_eV": "the zero", "Ti 2p₃/₂ binding energy from the Fermi level, eV": {"r²SCAN": 455.15, "LAK": 455.02, "PBEsol": 455.58}, "standard_deviation_of_their_initial_state_shifts_in_PBEsol_eV": 0.04}, {"line": "N 1s", "layer": "electrode", "inner_atoms": 12, "of_which_a_hole_counts_in_the_mean": 1, "shift_eV": "the zero", "N 1s binding energy from the Fermi level, eV": {"r²SCAN": 397.06, "LAK": 397.0, "PBEsol": 397.29}, "standard_deviation_of_their_initial_state_shifts_in_PBEsol_eV": 0.08}, {"line": "O 1s", "layer": "monoclinic HfO₂(010)", "inner_atoms": 32, "of_which_a_hole_counts_in_the_mean": 3, "shift_eV": "the zero", "O 1s binding energy from the Fermi level, eV": {"r²SCAN": 530.64, "LAK": 530.63, "PBEsol": 530.7}, "standard_deviation_of_their_initial_state_shifts_in_PBEsol_eV": 0.21, "part of the line that is screening by the other layers, in the continuum model, eV": -0.27}], "the_same_atoms_in_the_clean_stack": [{"atom": "Ti110", "place": "0.3 Å outside the electrode's outer plane at interface 1", "bonds_angstrom": {"O122": 1.942, "N106": 2.084, "N98": 2.124, "N99": 2.13, "N117": 2.206, "O294": 2.221, "N78": 2.71}, "bader_charge": 2.08, "Ti 2p shift, eV": {"r²SCAN": 1.02, "LAK": 1.07, "PBEsol": 0.89}, "parts_of_PBEsol's_shift_eV": {"initial_state": 0.75, "final_state": 0.14}, "Ti 2p₃/₂ binding energy from the Fermi level, eV": {"r²SCAN": 456.17, "LAK": 456.1, "PBEsol": 456.46}}, {"atom": "N99", "place": "0.3 Å into the electrode from the electrode's outer plane at interface 1", "bonds_angstrom": {"Ti84": 1.907, "Ti111": 2.097, "Ti110": 2.13, "Ti120": 2.177}, "bader_charge": -1.53, "N 1s shift, eV": {"r²SCAN": -1.15, "LAK": -1.19, "PBEsol": -1.12}, "parts_of_PBEsol's_shift_eV": {"initial_state": -1.07, "final_state": -0.05}, "N 1s binding energy from the Fermi level, eV": {"r²SCAN": 395.91, "LAK": 395.81, "PBEsol": 396.17}}], "with_the_defect": [{"place": "0.3 Å into the electrode from the electrode's outer plane at interface 1", "new_bonds_angstrom": {"Ti91–O305": 2.04, "N99–Ti103": 2.42, "N100–Ti103": 2.46, "Ti105–O305": 2.28, "Ti110–O305": 2.01, "Ti111–O305": 2.31}, "atoms_with_a_hole": [{"atom": "O305", "which": "added", "place": "0.3 Å into the electrode from the electrode's outer plane at interface 1", "bonds_angstrom": {"Ti110": 2.006, "Ti91": 2.045, "Ti105": 2.282, "Ti111": 2.308}, "bader_charge": -1.31, "O 1s shift, eV": {"r²SCAN": -0.45, "LAK": -0.43, "PBEsol": -0.41}, "parts_of_PBEsol's_shift_eV": {"initial_state": 0.62, "final_state": -1.03}, "O 1s binding energy from the Fermi level, eV": {"r²SCAN": 530.19, "LAK": 530.2, "PBEsol": 530.28}}, {"atom": "Ti110", "which": "bonded to the added O", "place": "0.4 Å outside the electrode's outer plane at interface 1", "bonds_angstrom": {"O122": 1.918, "O305": 2.006, "N117": 2.123, "N98": 2.15, "O294": 2.191, "N99": 2.245}, "bader_charge": 2.13, "Ti 2p shift, eV": {"r²SCAN": 1.18, "LAK": 1.21, "PBEsol": 1.07}, "parts_of_PBEsol's_shift_eV": {"initial_state": 1.05, "final_state": 0.02}, "Ti 2p₃/₂ binding energy from the Fermi level, eV": {"r²SCAN": 456.33, "LAK": 456.23, "PBEsol": 456.64}, "change_eV": {"r²SCAN": 0.16, "LAK": 0.14, "PBEsol": 0.18}, "parts_of_PBEsol's_change_eV": {"initial_state": 0.31, "final_state": -0.13}}, {"atom": "N99", "which": "2.9 Å from the defect's centre", "place": "0.3 Å into the electrode from the electrode's outer plane at interface 1", "bonds_angstrom": {"Ti84": 1.947, "Ti111": 2.13, "Ti120": 2.134, "Ti110": 2.245, "Ti103": 2.425}, "bader_charge": -1.56, "N 1s shift, eV": {"r²SCAN": -0.93, "LAK": -0.98, "PBEsol": -0.9}, "parts_of_PBEsol's_shift_eV": {"initial_state": -0.86, "final_state": -0.04}, "N 1s binding energy from the Fermi level, eV": {"r²SCAN": 396.13, "LAK": 396.02, "PBEsol": 396.39}, "change_eV": {"r²SCAN": 0.21, "LAK": 0.21, "PBEsol": 0.22}, "parts_of_PBEsol's_change_eV": {"initial_state": 0.22, "final_state": 0.0}}], "near_atoms_angstrom": {"O305": [0.0, 0.0, 0.0], "Ti110": [0.35, 1.86, 0.66], "Ti91": [-0.03, -0.22, -2.03], "Ti105": [2.16, -0.7, 0.25], "Ti111": [-2.19, 0.29, 0.65], "O126": [-0.44, -1.34, 2.29], "O294": [-1.12, 1.19, 2.14], "N98": [2.35, 1.44, 0.02], "N78": [0.31, 1.88, -2.08], "N79": [-2.06, 0.17, -1.97], "N99": [-1.76, 2.28, 0.0], "Ti118": [-0.22, -2.73, 0.95], "N75": [2.06, -0.65, -1.98], "N107": [-2.38, -1.89, 0.16], "N88": [-0.34, -2.3, -2.07], "O123": [2.1, -0.74, 2.19], "N102": [1.72, -2.7, -0.01]}, "PBEsol's initial-state changes of the near atoms' lines, with no hole, eV": {"Ti110 2p": 0.31, "Ti91 2p": 0.04, "Ti105 2p": 0.16, "Ti111 2p": 0.12, "O126 1s": 0.07, "O294 1s": 0.05, "N98 1s": -0.02, "N78 1s": 0.0, "N79 1s": 0.05, "N99 1s": 0.22, "Ti118 2p": 0.0, "N75 1s": 0.04, "N107 1s": 0.01, "N88 1s": -0.02, "O123 1s": 0.07, "N102 1s": -0.01}}], "agreement_of_the_functionals_on_the_changes": {"margin": 0.1, "all methods": {"on_each_atom's_sign": {"agree": 2, "disagree": 0}, "on_each_pair's_order": {"agree": 0, "disagree": 0, "too_close_to_tell": 1}}, "LAK against r²SCAN": {"on_each_atom's_sign": {"agree": 2, "disagree": 0}, "on_each_pair's_order": {"agree": 0, "disagree": 0, "too_close_to_tell": 1}, "mean_difference": -0.01, "mean_absolute_difference_as_percent_of_the_mean_size": 5.4, "mean_absolute_difference_in_changes_between_atoms_as_percent_of_their_mean_size": null}, "PBEsol against r²SCAN": {"on_each_atom's_sign": {"agree": 2, "disagree": 0}, "on_each_pair's_order": {"agree": 0, "disagree": 0, "too_close_to_tell": 1}, "mean_difference": 0.015, "mean_absolute_difference_as_percent_of_the_mean_size": 8.1, "mean_absolute_difference_in_changes_between_atoms_as_percent_of_their_mean_size": null}}, "median minutes for one hole on 32 CPUs, with each functional starting from the last one's orbitals": {"PBEsol": 14.1, "r²SCAN": 12.3, "LAK": 15.7}, "run_times": ["single points of the ground state in VASP, in PBEsol, then r²SCAN, then LAK, 2 runs (304 atoms): 2,385 to 3,505 s each on 32 vCPUs (AMD EPYC).", "single points with a core hole in VASP, in PBEsol, then r²SCAN, then LAK, 10 runs (304 atoms): 1,310 to 3,851 s each on 32 vCPUs (AMD EPYC, Intel Xeon)."]}